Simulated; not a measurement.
{"formula": "FeRh4Cu", "space_group": "P4/mmm", "property": "magnetic moments under pressure", "method": {"name": "r²SCAN, from cells of slightly less and more volume with the shape and atoms relaxed, at 0 K", "program": "dft", "known_error": "In our tests of r²SCAN on three strongly magnetic metals, the net moment's fall with pressure was within 12% of the measured one in two of them, but three times too small in YFe₂, and in 29 crystals whose d ln m/d ln V was 1 or more, another meta-GGA found no magnetic order in half, and typically differed by a factor of two in the rest."}, "notes": ["The remaining notes are on the crystal's structure and ground state.", "r²SCAN puts the magnetic metals Cr, Fe and Co too low in energy beside many of their compounds, so one that has been made can seem unstable, most of all where that element is among its competing phases.", "r²SCAN can give a metal moments that are too large, or that the real one lacks, and can choose the wrong order."], "structure": {"cell": {"a": 2.7, "c": 10.848}, "sites": [["Fe", "1a", 0, 0, 0], ["Rh", "2g", 0, 0, 0.3363], ["Rh", "2h", 0.5, 0.5, 0.1625], ["Cu", "1d", 0.5, 0.5, 0.5]], "relaxed_in": "r²SCAN", "starting_structure": "a calculated one from the Alexandria database"}, "values": {"log_moment_slope_with_log_volume": 0.78, "hydrostatic_bulk_modulus_GPa": 229}, "ground_state": {"method": "r²SCAN", "program": "dft", "energy_above_hull_meV_per_atom": 101, "magnetic_order": "antiferromagnetic"}, "notes_on_the_results": {"notes": ["With 2% less and more volume (steps of 0.02 in ln V), and the shape and atoms relaxed, in the same magnetic order, the pressure changes by +4.81 and −4.35 GPa, which is a bulk modulus of 229 GPa. Each 1% of volume changes a by 0.31% and c by 0.39%.", "The integral of the spin density's size, which is 0.65 μB per atom, changes by −1.61% when squeezed and by +1.52% when stretched, so d ln m/d ln V is 0.78."]}, "run_times": {"this_property": ["r²SCAN relaxation in a fixed cell, 5 runs (12 atoms, 588 k-points, spin-polarised): from 36 s to 75 s (both of those: 3 steps) on 16 vCPUs (Intel Xeon), summing to 4.9 min."]}}